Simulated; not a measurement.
{"formula": "Mg2PdAu4Zn", "space_group": "P4/mmm", "property": "orbital make-up of the electronic states", "method": {"name": "r²SCAN, with Löwdin's projections of the states", "program": "our DFT code", "known_error": "In our tests on 61 crystals, our DFT code and VASP agreed within 0.05 eV on a centre and 1 point on a share nine times in ten, but another choice of orbitals often changes a share by 10 to 60% of itself, and typically moves a centre by 0.1 eV, or by 0.3 for an early metal's d and 0.7 for a metal's p."}, "notes": ["Our DFT code projects the states on free atoms' orbitals, made orthogonal by Löwdin's method, and our own script averages over energy, so counts and shares are approximate.", "A shell's centre is the mean energy of the middle 80% of its filled states, over all its element's atoms, and its marks are the means around their 10% and 90% points. Its count includes its share of the bonds, so a formally empty shell has one too.", "In our tests against measurement (in arXiv:1505.05245 and arXiv:2007.11150), r²SCAN put the d states of Zn and Cd 1.6 to 3.2 eV too high.", "Energies are from the Fermi level, and states are counted down to −12 eV, or −17 for Zn 3d. A shell may have gaps between its marks, so its centre is a mean and needn't be a level. Weight in a distant band can pull a mark far out, and the centre too.", "Densities of states are of both spins, and are converged to about 5%, except beside narrow peaks and in dips. Those at the Fermi level are averaged over about 0.1 eV, so beside a steep edge they take in its tail.", "These states are calculated without spin–orbit coupling, which would split Au 5d."], "caution": "Some of these results are doubtful; see the notes after them.", "structure": {"cell": {"a": 4.216, "c": 7.421}, "sites": [["Mg", "1a", 0, 0, 0], ["Mg", "1d", 0.5, 0.5, 0.5], ["Pd", "1b", 0, 0, 0.5], ["Au", "4i", 0, 0.5, 0.2411], ["Zn", "1c", 0.5, 0.5, 0]], "relaxed_in": "r²SCAN", "starting_structure": "a calculated one from the Open Quantum Materials Database"}, "values": {"filled_shells": {"Pd 4d": {"electrons_per_atom": 9.6, "centre_eV": -2.54, "lower_mark_eV": -5.2, "upper_mark_eV": -1.5}, "Au 5d": {"electrons_per_atom": 9.8, "centre_eV": -4.94, "lower_mark_eV": -6.3, "upper_mark_eV": -3.2}, "Zn 3d": {"electrons_per_atom": 10.0, "centre_eV": -7.85, "lower_mark_eV": -8.0, "upper_mark_eV": -6.9}}, "states_at_the_fermi_level_per_eV_per_atom": 0.31, "mean_states_per_eV_per_atom_in_ranges_from_the_fermi_level": {"−1.5 to 0 eV": 0.3, "−0.3 to 0 eV": 0.32, "0 to 0.3 eV": 0.3, "0 to 1.5 eV": 0.27}, "shares_at_the_fermi_level_percent": {"Au 5d": 12, "Pd 4d": 11, "the rest": 77}, "states_at_the_fermi_level_per_eV_per_atom_of_its_element": {"Pd 4d": 0.28, "Au 5d": 0.072, "Zn 3d": 0.004}}, "ground_state": {"method": "r²SCAN", "program": "our DFT code", "energy_above_hull_meV_per_atom": 51, "magnetic_order": "none"}, "notes_on_the_results": {"notes": ["Within 1.5 eV of the Fermi level the density of states, per eV and atom and averaged over about 0.1 eV, is highest (0.56) at the lower end of that range. Within 1.5 eV of the Fermi level it is lowest (0.22) at −0.90 eV.", "The rest of the states lies in shells that aren't named, such as most elements' outer s, or in no orbital, as between the atoms. At the Fermi level it is so large that the named shells are a poor description. Most metals' empty p shells aren't projected on, so their neighbours' counts and shares take in part of that weight."]}, "run_times": {"this_property": ["Our DFT code, r²SCAN single point with density of states (8 atoms, 405 k-points, 2,304-point k-mesh for the density of states): 12 s on 16 vCPUs (AMD EPYC)."]}}